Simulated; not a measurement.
{"formula": "Fe2V(PO4)3", "space_group": "C2/c", "property": "band gap", "method": {"name": "HSE06, without phonons or spin–orbit coupling", "program": "dft", "known_error": "In our tests on 44 magnetic insulators of 3d metals, HSE06 missed the measured gap, mostly an edge of absorption, by 0.7 eV on average, and was usually too wide."}, "notes": ["Excitations within a partly filled d shell can absorb light far below this gap.", "Coordinates of k are in the reciprocal axes of the conventional cell.", "The remaining notes are on the crystal's structure and ground state.", "The crystal's structure is within 0.1 Å of space group R-3c.", "r²SCAN+U can choose the wrong magnetic order, or give one to a crystal that really has none.", "With a U, an order of the d orbitals can distort a crystal far more than it really does."], "caution": "The crystal's structure or ground state is in some doubt; see the notes after the results.", "structure": {"cell": {"a": 14.229, "b": 8.574, "c": 8.395, "beta": 123.54}, "sites": [["Fe", "8f", 0.1046, 0.25, 0.1485], ["V", "4c", 0.25, 0.25, 0], ["P", "4e", 0, 0.548, 0.25], ["P", "8f", 0.1499, 0.1002, 0.5477], ["O", "8f", 0.0343, 0.1405, 0.5032], ["O", "8f", 0.0553, 0.4491, 0.1752], ["O", "8f", 0.0955, 0.3438, 0.9043], ["O", "8f", 0.165, 0.1576, 0.393], ["O", "8f", 0.1747, 0.079, 0.0621], ["O", "8f", 0.2341, 0.1702, 0.7491]], "relaxed_in": "r²SCAN+U (U = 2.5 eV on Fe and 1 eV on V)", "starting_structure": "a calculated one from the Materials Project"}, "values": {"band_gap_eV": 3.42, "gap_type": "direct", "valence_top_at": "zone-boundary point k = (0.5, 0.5, −0.5)", "conduction_bottom_at": "zone-boundary point k = (0.5, 0.5, −0.5)", "least_direct_gap_eV": 3.42, "sizes_of_the_largest_moments_within_atomic_spheres_μB": {"Fe": 4.01, "V": 1.6}}, "ground_state": {"method": "r²SCAN+U", "program": "dft", "energy_above_hull_meV_per_atom": 37, "band_gap_eV": 1.81, "magnetic_order": "antiferromagnetic", "kind_of_order_is_decided_in_this_method": false}, "notes_on_the_results": {"notes": ["The remaining notes are on the crystal's structure and ground state.", "The crystal's relaxation began in space group R-3c with 36 atoms in the primitive cell, and didn't keep that symmetry.", "The magnetic order is undecided, since the lowest states are too close to rank with confidence.", "The gap depends on the order: in r²SCAN+U and on the same k-points, another state, with a net moment of 2.0 μB per formula unit, has a gap that is 0.17 eV narrower."]}, "run_times": {"this_property": ["HSE06 single point with band energies (36 atoms, 16 k-points, bands at 5 k-points, spin-polarised): 2.3 min on 16 vCPUs (AMD EPYC)."]}}